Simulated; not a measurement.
{"formula": "YMgPdIn", "space_group": "F-43m", "property": "band gap", "method": {"name": "HSE06, without phonons or spin–orbit coupling", "program": "dft", "known_error": "In our tests HSE06 closed several narrow gaps, of up to 0.3 eV, and an optical one of 0.75 eV. A zero can also be false where the real crystal has a lower symmetry."}, "structure": {"cell": {"a": 6.98}, "sites": [["Y", "4a", 0, 0, 0], ["Mg", "4b", 0.5, 0.5, 0.5], ["Pd", "4c", 0.25, 0.25, 0.25], ["In", "4d", 0.75, 0.75, 0.75]], "relaxed_in": "r²SCAN", "starting_structure": "a calculated one from the Alexandria database"}, "values": {"band_gap_eV": 0.0, "band_gap_with_spin_orbit_eV": null}, "ground_state": {"method": "r²SCAN", "program": "dft", "energy_above_hull_meV_per_atom": 118, "band_gap_eV": 0.0, "magnetic_order": "none"}, "notes_on_the_results": {"notes": ["HSE06 with spin–orbit coupling wasn't run, since so plain a metal would have no gap with it either."]}, "run_times": {"this_property": ["HSE06 single point with band energies (4 atoms, 6×6×6 k-mesh, bands at 5 k-points): 24 s on 16 vCPUs (Intel Xeon)."]}}